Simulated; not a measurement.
{"formula": "Zr6MnAl2", "space_group": "P-62m", "property": "orbital make-up of the electronic states", "method": {"name": "r²SCAN, with Löwdin's projections of the states", "program": "our DFT code", "known_error": "In our tests on 61 crystals, our DFT code and VASP agreed within 0.05 eV on a centre and 1 point on a share nine times in ten, but another choice of orbitals often changes a share by 10 to 60% of itself, and typically moves a centre by 0.1 eV, or by 0.3 for an early metal's d and 0.7 for a metal's p."}, "notes": ["Our DFT code projects the states on free atoms' orbitals, made orthogonal by Löwdin's method, and our own script averages over energy, so counts and shares are approximate.", "A shell's centre is the mean energy of the middle 80% of its filled states, over all its element's atoms, and its marks are the means around their 10% and 90% points. Its count includes its share of the bonds, so a formally empty shell has one too.", "Energies are from the Fermi level, and states are counted down to −12 eV, or −17 for Zr 4d and Al 3p. A shell may have gaps between its marks, so its centre is a mean and needn't be a level. Weight in a distant band can pull a mark far out, and the centre too.", "Densities of states are of both spins, and are converged to about 5%, except beside narrow peaks and in dips. Those at the Fermi level are averaged over about 0.1 eV, so beside a steep edge they take in its tail.", "The rest of the states lies in shells that aren't named, such as most elements' outer s, or in no orbital, as between the atoms. Most metals' empty p shells aren't projected on, so their neighbours' counts and shares take in part of that weight.", "The remaining notes are on the crystal's structure and ground state.", "r²SCAN can give a metal moments that are too large, or that the real one lacks, and can choose the wrong order."], "values": {"filled_shells": {"Zr 4d": {"electrons_per_atom": 3.1, "centre_eV": -1.43, "lower_mark_eV": -3.4, "upper_mark_eV": -0.3}, "Mn 3d": {"electrons_per_atom": 5.7, "centre_eV": -2.46, "lower_mark_eV": -3.2, "upper_mark_eV": -0.7}, "Al 3p": {"electrons_per_atom": 2.4, "centre_eV": -1.93, "lower_mark_eV": -4.2, "upper_mark_eV": -0.4}}, "states_at_the_fermi_level_per_eV_per_atom": 0.88, "mean_states_per_eV_per_atom_in_ranges_from_the_fermi_level": {"−1.5 to 0 eV": 1.18, "−0.3 to 0 eV": 1.11, "0 to 0.3 eV": 0.69, "0 to 1.5 eV": 0.83}, "shares_at_the_fermi_level_percent": {"Zr 4d": 70, "Al 3p": 9, "Mn 3d": 8, "the rest": 14}, "states_at_the_fermi_level_per_eV_per_atom_of_its_element": {"Zr 4d": 0.92, "Mn 3d": 0.62, "Al 3p": 0.34}}, "structure": {"cell": {"a": 7.978, "c": 3.378}, "sites": [["Zr", "3f", 0.3894, 0, 0], ["Zr", "3g", 0.7377, 0, 0.5], ["Mn", "1a", 0, 0, 0], ["Al", "2d", "1/3", "2/3", 0.5]], "relaxed_in": "r²SCAN", "starting_structure": "a calculated one from the Alexandria database"}, "ground_state": {"method": "r²SCAN", "program": "our DFT code", "energy_above_hull_meV_per_atom": 60, "magnetic_order": "antiferromagnetic"}, "notes_on_the_results": {"notes": ["Within 1.5 eV of the Fermi level the density of states, per eV and atom and averaged over about 0.1 eV, is highest (1.44) at −0.55 eV. It stays above half of that from −1.88 to +0.13 eV, which reaches beyond those 1.5 eV. Within 1.5 eV of the Fermi level it is lowest (0.67) at +0.15 eV."]}, "run_times": {"this_property": ["Our DFT code, r²SCAN single point with density of states (18 atoms, 6×6×6 k-mesh, 11×11×11 k-mesh for the density of states, spin-polarised): 3.0 min on 16 vCPUs (AMD EPYC)."]}}